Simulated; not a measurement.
{"formula": "SrAuF6", "space_group": "C2/m", "property": "Mössbauer parameters", "of": {"nucleus": "197Au"}, "method": {"name": "r²SCAN", "program": "dft", "known_error": "Those of linear gold(I) were 11 to 38% too small, and those of square-planar gold(III) up to 1.9 mm/s off, most of all where the measured one is near zero. These runs use the DFT code's usual PAW data, as the ground state did."}, "notes": ["The hyperfine field rests on the calculated magnetic order, leaves out its orbital and dipolar parts, which can be as large, and isn't given as a value. It has hardly been tested at this nucleus, and may be several times off.", "Spin–orbit coupling is left out, which can move the gradients at and beside Au. In our tests it moved some heavy elements' by next to nothing, and Bi's in Bi₂Se₃ by over half.", "The gradients are those of the magnetic state, whose order, uneven filling of the orbitals or slight distortion can give a site a gradient or an asymmetry that the structure's symmetry forbids.", "The line was fitted to shifts from −1.47 to +2.45 mm/s, so one outside that range may be further off.", "The remaining notes are on the crystal's structure and ground state.", "r²SCAN can choose the wrong magnetic order, or give one to a crystal that really has none."], "caution": "The crystal's structure or ground state is in some doubt; see the notes after the results.", "values": {"sites": {"Au": {"isomer_shift_mm_per_s": null, "quadrupole_splitting_mm_per_s": 2.32, "Vzz_1e21_V_per_m2": 21.2, "asymmetry": 0.43, "Vzz_axis": "towards a neighbouring F", "contact_hyperfine_field_T": null}}}, "structure": {"cell": {"a": 6.423, "b": 6.514, "c": 5.766, "beta": 109.18}, "sites": [["Sr", "2a", 0, 0, 0], ["Au", "2d", 0, 0.5, 0.5], ["F", "4i", 0.1987, 0, 0.4862], ["F", "8j", 0.1115, 0.3037, 0.7945]], "relaxed_in": "r²SCAN", "starting_structure": "a calculated one from the Alexandria database"}, "ground_state": {"method": "r²SCAN", "program": "dft", "energy_above_hull_meV_per_atom": 39, "magnetic_order": "antiferromagnetic"}, "notes_on_the_results": {"notes": ["The parameters are for atoms at rest. Velocities are for the γ ray of 77.3 keV. The splitting has the sign of eQVzz, for the ground level's tabulated quadrupole moment Q of +547 mb (Stone, IAEA, INDC(NDS)-0833, 2021).", "At Au the isomer shift comes out as −1.74 mm/s.", "At Au the calculation gives a contact hyperfine field of size 98.2 T.", "By Löwdin's projections in the DFT code, Au's d orbitals hold 8.54 electrons, and dxy + dx²−y² − (dxz + dyz)/2 − dz² is +0.40, with z along the axis of Vzz. These counts move charge from anions to cations, so they compare only between sites with like neighbours, and to about 0.03 electron. A positive imbalance makes Vzz more positive, but uneven p orbitals, which aren't counted, often outweigh it.", "The isomer shift is against a source in Pt, from the density at the nucleus by a straight line that is fitted to the measured shifts of 12 sites. It misses those by nearly a fifth of their range, so the shift isn't given as a value.", "The remaining notes are on the crystal's structure and ground state.", "Without a U, the gap in r²SCAN of a compound with moments on an open d shell can be several times too narrow."]}, "run_times": {"this_property": ["r²SCAN single point with electric field gradients (16 atoms, 192 k-points, spin-polarised): 28 s on 4 vCPUs (Intel Xeon).", "r²SCAN single point (16 atoms, 192 k-points, spin-polarised): 10 s on 16 vCPUs (AMD EPYC).", "Together these used 4.5 vCPU-minutes."]}}